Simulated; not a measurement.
{"formula": "Sr4Hf3SnO12", "space_group": "P-1", "property": "point defect", "of": {"defect": "O vacancy", "site": ["O", "2i", 0.4323, 0.5134, 0.749]}, "method": {"name": "r²SCAN supercell at one k-point, searched from several starting structures in PBEsol, corrected for its size, and set against HSE06's band edges", "program": "VASP 6.6.1, with our DFT code for the band edges and the permittivity, and pydefect 0.10.1 for the correction", "known_error": "Seven anion vacancies' levels were 0.6 eV from measured ones on average; formation energies were 0.5 eV off for Schottky and Frenkel pairs, nearly all in halides, and a like calculation of neutral oxygen vacancies was 0.8 eV off."}, "notes": ["The remaining notes are on the crystal's structure and ground state.", "The gap in r²SCAN is typically 20 to 30% too narrow, by our tests."], "caution": "Some of these results are doubtful; see the notes after them.", "structure": {"cell": {"a": 5.757, "b": 5.779, "c": 8.146, "alpha": 90.03, "beta": 90.02, "gamma": 90.03}, "sites": [["Sr", "2i", 0.0061, 0.5249, 0.2511], ["Sr", "2i", 0.4955, 0.0256, 0.2514], ["Hf", "1a", 0, 0, 0], ["Hf", "1b", 0, 0, 0.5], ["Hf", "1e", 0.5, 0.5, 0], ["Sn", "1h", 0.5, 0.5, 0.5], ["O", "2i", 0.0668, 0.0145, 0.7498], ["O", "2i", 0.215, 0.285, 0.035], ["O", "2i", 0.2227, 0.2787, 0.4638], ["O", "2i", 0.2792, 0.7775, 0.4647], ["O", "2i", 0.2851, 0.7848, 0.0346], ["O", "2i", 0.4323, 0.5134, 0.749]], "relaxed_in": "r²SCAN", "starting_structure": "a guess, made by putting other elements into another crystal's structure, and relaxing or resizing it with learned potentials"}, "values": {"host_band_gap_eV": 5.93, "stable_charges": [2, 1, 0], "further_charges_may_be_stable": true, "transition_levels": [{"charges": "+2/+1", "above_valence_band_eV": 2.92, "below_conduction_band_eV": 3.01}, {"charges": "+1/0", "above_valence_band_eV": 2.98, "below_conduction_band_eV": 2.95}], "formation_energy_with_fermi_level_at_valence_band_top_eV": {"+2": -4.03, "+1": -1.11, "0": 1.87}, "formation_energy_with_fermi_level_in_mid_gap_eV": 1.85, "growth_for_these_energies": {"favours_the_defect": "most", "chemical_potentials_from_elements_at_0_K_eV": {"O": -3.28}, "in_equilibrium_with": ["elemental Sn", "solid SrHfO₃ from the Materials Project", "solid Sr₂SnO₄ from the Materials Project"]}, "opposite_growth": {"chemical_potentials_from_elements_at_0_K_eV": {"O": -1.1}, "in_equilibrium_with": ["O₂ gas at 1000 K and 1 bar"], "adds_to_formation_energy_eV": 2.18}, "unpaired_electrons": {"+2": 0, "+1": 1, "0": 0}, "capture_of_a_carrier": {"charge_before": 0, "captures": "hole", "zero_phonon_line_eV": 2.98, "relaxation_energy_eV": 1.21, "mean_phonon_energy_meV": 51, "huang_rhys_factor": 23.6, "classical_barrier_to_nonradiative_capture_eV": 0.64, "emission_peak_if_radiative_eV": 1.77, "emission_width_at_300_K_eV": 0.68}}, "ground_state": {"method": "r²SCAN", "program": "our DFT code", "energy_above_hull_meV_per_atom": 0, "magnetic_order": "none"}, "notes_on_the_results": {"notes": ["Charges from +2 to 0 were calculated, in a supercell of 80 atoms whose images lie 11.5 Å apart. There, at one mean-value k-point, away from Γ, VASP relaxed eight defect structures with PBEsol, and then, with r²SCAN, the best at each charge that the defect held. A relaxation stops, often at its first step in the second functional, once it is predicted to gain under 4 meV more in the first or 8 meV in the second, and that gain is counted. One that runs out of steps may have up to 50 meV left. The size correction (after Kumagai and Oba) uses a static permittivity of 23 to 28 by axis. Of three sites it is on the one that is lowest at a charge of +2, by 0.09 and 0.09 eV in PBEsol. Its other charges were started only there, and on another site its levels may differ. Of the six sites that O has, only three were calculated.", "Aligned by the mean electrostatic potential, HSE06's valence-band top lies 0.75 eV below r²SCAN's, and its conduction-band bottom 0.25 eV above r²SCAN's, whose gap is 4.93 eV with the supercell's settings. These values leave out spin–orbit coupling, which hardly changes the ground state's gap. Unless it is said below, a deep level stays put while those edges move, so its depth changes by that edge's shift.", "At a charge of +2, its nearest Sn (at first 2.07 Å away) moves about 0.2 Å outwards, and its nearest Hf (at first 2.08 Å away) moves about 0.25 Å outwards. At a charge of +1, with one unpaired electron, its nearest Sn (at first 2.07 Å away) moves by under 0.05 Å on average, and its nearest Hf (at first 2.08 Å away) moves about 0.15 Å outwards. At a charge of 0, its nearest Sn (at first 2.07 Å away) moves about 0.25 Å inwards, and its nearest Hf (at first 2.08 Å away) moves about 0.1 Å outwards.", "At a charge of 0 the defect can capture a hole from the valence-band top, which frees 2.98 eV. The atoms then move, by 3.6 amu^½ Å in mass-weighted distance, and give 1.21 eV to phonons, so the emission peaks at 1.77 eV. Of that relaxation, 0.37 eV is the correction for the cell's size, mostly for the ions' polarisation beyond it. The motion and its forces are only those within the cell. By the forces that set off that motion, the phonons' mean energy is 51 meV, and so the Huang–Rhys factor is 24. That makes the band 0.59 eV wide at half its height in the cold, and 0.68 eV at 300 K. The two states' parabolas cross 0.64 eV up, which is the classical barrier to capture without light. Any error in HSE06's gap passes into these energies. Stiff modes rule the phonons' mean energy, so the Huang–Rhys factor is a lower bound. The hole is taken from its band's edge, though by this method it first traps itself in this crystal, by 0.52 eV, which would lower the zero-phonon line by as much. In our tests in GaN, this method's emission peaks were 0.15 to 0.9 eV too low.", "No run was made at a negative charge, since the search stops where PBEsol shows no level of the defect's own for more electrons, so such a state isn't ruled out.", "O₂ is taken as no richer than at 1000 K and 1 bar, and all else is at 0 K. With the Fermi level less than 2.02 eV above the valence-band top its energy is below zero, so it would form until it had pushed the Fermi level back.", "The charge +1 is stable by only 0.03 eV, which is within this method's error, so it may not be stable at all. HSE06 often makes so wide a gap too narrow, by a few tenths of an eV or, in the widest, by over 2 eV, so levels may lie further from one edge or both than is given, and one just inside the true gap may be missed. The edges' error also passes into the formation energies of charged states, and of those with a shallow or localised carrier."]}, "run_times": {"this_property": ["Our DFT code, r²SCAN single point (20 atoms, 36 k-points): 15 s on 4 vCPUs (Intel Xeon).", "Our DFT code, HSE06 single point with band energies (20 atoms, 24 k-points, bands at 2 k-points): 1.9 min on 16 vCPUs (AMD EPYC).", "Our DFT code, r²SCAN single point with band energies (20 atoms, 64 k-points, bands at 4 k-points): 11 s on 16 vCPUs (AMD EPYC).", "Our DFT code, r²SCAN DFPT Γ-point phonons, permittivity and Born charges with their ground state (20 atoms, 36 k-points, further k-points of its own for the field's response): 65 s on 16 vCPUs (AMD EPYC).", "pydefect, finite-size charge corrections, 10 runs: 2 to 3 s each on 4 vCPUs, summing to 23 s.", "Its runs, timed or not, include those on the perfect crystal, and any on an element, but not those behind its hull of competing phases."]}}